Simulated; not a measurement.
{"material": "amorphous Ga₀.₇Zr₀.₃O₁.₆₅ on 4H-SiC", "family": "amorphous insulators on GaN and silicon carbide", "design": {"channel": "4H-SiC", "host": "Ga", "guest": "Zr", "share": 0.3, "nitrogen": 0}, "what": "one periodic stack of amorphous Ga₀.₇Zr₀.₃O₁.₆₅ and 4H-SiC(0001), with two interfaces", "formula": "Ga28Zr12C120H24O78Si120", "method": "Quenched from the melt with the learned potential PET-MAD, and partly relaxed in r²SCAN with the channel's inner planes held. The barriers use this stack's line-up, HSE06 edges for the channel, and dielectric-dependent PBE0 edges for the vibrating glass. The channel is two mirrored halves, whose backs are capped with hydrogen and face each other across a gap.", "check_against_measurements": {"summary": "Barriers for holes were compared with 18 photoemission values from three groups, mostly of simple oxides on GaN. A change of insulator within one group's values was 0.63 eV off, against 1.03 eV for predicting no change, but among the metal oxides alone it was hardly better than predicting no change. Barriers for electrons failed the same check (1.6 eV off, no better than no change), and oxynitrides, the interface's own dipole and the other properties are unchecked.", "properties": {"barrier for holes": {"bar": "missed, with an error in a change of 0.63 eV, where 0.5 was allowed and predicting no change gives 1.03", "least_change_taken_as_resolved": "0.65 eV"}}, "failed": {"barrier for electrons": "an error in a change of 1.63 eV, against a bar of 0.50 and 1.60 for predicting no change"}}, "known_limit": "Against 12 measured cases on GaN and SiC, ten of this method's conduction edges were within about 0.8 eV, as often high as low. MgO's was about 3 eV too low, and that of an oxide of Al and Ti 1.5 eV too high. So a change in the barrier for electrons between insulators was no better than predicting none.", "caveats": ["By our own rule, a cell is partly crystallised if its cations' strongest Bragg peak is over half a perfect crystal's. Glassy ones have 0.15 to 0.4 of it, and some lie between.", "The hybrid's gaps of these glasses can miss those of real films by about 2 eV either way. Silica's is 9.9 eV against a measured 8.9 (Afanas'ev and Stesmans, 2000), and MgO's barriers on GaN are 2.3 eV for holes and 0.1 for electrons, against a measured 1.2 and 2.8 (Supardan and colleagues, 2019)."], "quench_ps": 14.4, "partly_crystallised": false, "strongest_bragg_peak_of_the_cations": 0.342, "barriers_ev": {"electrons": -0.364, "holes": 2.527}, "r2scan_gap_at_one_k_point_ev": 2.225, "largest_force_left_ev_angstrom": 0.071, "structure_from_learned_potential": {"lattice_angstrom": [[9.228, 5.328, 0.0], [-9.228, 5.328, 0.0], [0.0, 0.0, 44.865]], "sites_fractional": [["Si", 0.0003, 0.4993, 0.6095], ["Si", 0.1679, 0.8352, 0.6119], ["Si", 0.0018, 0.9994, 0.6108], ["Si", 0.1679, 0.3352, 0.6128], ["Si", 0.333, 0.6688, 0.6125], ["Si", 0.3356, 0.168, 0.6107], ["Si", 0.5013, 0.502, 0.613], ["Si", 0.6707, 0.8359, 0.6118], ["Si", 0.5017, 0.0027, 0.6107], ["Si", 0.668, 0.3346, 0.6107], ["Si", 0.8351, 0.666, 0.6099], ["Si", 0.8348, 0.168, 0.6111], ["C", 0.1678, 0.6689, 0.5974], ["C", 0.3348, 0.0006, 0.5969], ["C", 0.1683, 0.1678, 0.5977], ["C", 0.3344, 0.5025, 0.5983], ["C", 0.5027, 0.835, 0.5982], ["C", 0.5013, 0.3352, 0.5975], ["C", 0.6673, 0.6688, 0.5974], ["C", 0.8355, 0.0014, 0.5974], ["C", 0.668, 0.1676, 0.5967], ["C", 0.8329, 0.4991, 0.5961], ["C", 0.0028, 0.8342, 0.5965], ["C", 0.0011, 0.332, 0.5968], ["Si", 0.1671, 0.6674, 0.5551], ["Si", 0.3334, 0.9999, 0.5548], ["Si", 0.1669, 0.167, 0.5552], ["Si", 0.3334, 0.5005, 0.5557], ["Si", 0.5006, 0.8334, 0.5553], ["Si", 0.5002, 0.3339, 0.5551], ["Si", 0.6662, 0.6671, 0.5552], ["Si", 0.8337, 0.0002, 0.555], ["Si", 0.6668, 0.1669, 0.5547], ["Si", 0.8329, 0.4995, 0.5545], ["Si", 0.0008, 0.8335, 0.5548], ["Si", 0.0003, 0.3327, 0.5549], ["C", 0.1667, 0.5, 0.5408], ["C", 0.3333, 0.8333, 0.5408], ["C", 0.1667, 1.0, 0.5408], ["C", 0.3333, 0.3333, 0.5408], ["C", 0.5, 0.6667, 0.5408], ["C", 0.5, 0.1667, 0.5408], ["C", 0.6667, 0.5, 0.5408], ["C", 0.8333, 0.8333, 0.5408], ["C", 0.6667, 1.0, 0.5408], ["C", 0.8333, 0.3333, 0.5408], ["C", 0.0, 0.6667, 0.5408], ["C", 0.0, 0.1667, 0.5408], ["Si", 0.1667, 0.5, 0.4986], ["Si", 0.3333, 0.8333, 0.4986], ["Si", 0.1667, 1.0, 0.4986], ["Si", 0.3333, 0.3333, 0.4986], ["Si", 0.5, 0.6667, 0.4986], ["Si", 0.5, 0.1667, 0.4986], ["Si", 0.6667, 0.5, 0.4986], ["Si", 0.8333, 0.8333, 0.4986], ["Si", 0.6667, 1.0, 0.4986], ["Si", 0.8333, 0.3333, 0.4986], ["Si", 0.0, 0.6667, 0.4986], ["Si", 0.0, 0.1667, 0.4986], ["C", 0.1667, 0.6667, 0.4845], ["C", 0.3333, 0.0, 0.4845], ["C", 0.1667, 0.1667, 0.4845], ["C", 0.3333, 0.5, 0.4845], ["C", 0.5, 0.8333, 0.4845], ["C", 0.5, 0.3333, 0.4845], ["C", 0.6667, 0.6667, 0.4845], ["C", 0.8333, 0.0, 0.4845], ["C", 0.6667, 0.1667, 0.4845], ["C", 0.8333, 0.5, 0.4845], ["C", 0.0, 0.8333, 0.4845], ["C", 0.0, 0.3333, 0.4845], ["Si", 0.1667, 0.6667, 0.4424], ["Si", 0.3333, 0.0, 0.4424], ["Si", 0.1667, 0.1667, 0.4424], ["Si", 0.3333, 0.5, 0.4424], ["Si", 0.5, 0.8333, 0.4424], ["Si", 0.5, 0.3333, 0.4424], ["Si", 0.6667, 0.6667, 0.4424], ["Si", 0.8333, 0.0, 0.4424], ["Si", 0.6667, 0.1667, 0.4424], ["Si", 0.8333, 0.5, 0.4424], ["Si", 0.0, 0.8333, 0.4424], ["Si", 0.0, 0.3333, 0.4424], ["C", 1.0, 0.5, 0.4285], ["C", 0.1667, 0.8333, 0.4285], ["C", 0.0, 0.0, 0.4285], ["C", 0.1667, 0.3333, 0.4285], ["C", 0.3333, 0.6667, 0.4285], ["C", 0.3333, 0.1667, 0.4285], ["C", 0.5, 0.5, 0.4285], ["C", 0.6667, 0.8333, 0.4285], ["C", 0.5, 1.0, 0.4285], ["C", 0.6667, 0.3333, 0.4285], ["C", 0.8333, 0.6667, 0.4285], ["C", 0.8333, 0.1667, 0.4285], ["Si", 1.0, 0.5, 0.3863], ["Si", 0.1667, 0.8333, 0.3863], ["Si", 0.0, 0.0, 0.3863], ["Si", 0.1667, 0.3333, 0.3863], ["Si", 0.3333, 0.6667, 0.3863], ["Si", 0.3333, 0.1667, 0.3863], ["Si", 0.5, 0.5, 0.3863], ["Si", 0.6667, 0.8333, 0.3863], ["Si", 0.5, 1.0, 0.3863], ["Si", 0.6667, 0.3333, 0.3863], ["Si", 0.8333, 0.6667, 0.3863], ["Si", 0.8333, 0.1667, 0.3863], ["C", 0.1667, 0.6667, 0.3723], ["C", 0.3333, 0.0, 0.3723], ["C", 0.1667, 0.1667, 0.3723], ["C", 0.3333, 0.5, 0.3723], ["C", 0.5, 0.8333, 0.3723], ["C", 0.5, 0.3333, 0.3723], ["C", 0.6667, 0.6667, 0.3723], ["C", 0.8333, 0.0, 0.3723], ["C", 0.6667, 0.1667, 0.3723], ["C", 0.8333, 0.5, 0.3723], ["C", 0.0, 0.8333, 0.3723], ["C", 0.0, 0.3333, 0.3723], ["H", 0.1667, 0.6667, 0.3484], ["H", 0.3333, 0.0, 0.3484], ["H", 0.1667, 0.1667, 0.3484], ["H", 0.3333, 0.5, 0.3484], ["H", 0.5, 0.8333, 0.3484], ["H", 0.5, 0.3333, 0.3484], ["H", 0.6667, 0.6667, 0.3484], ["H", 0.8333, 0.0, 0.3484], ["H", 0.6667, 0.1667, 0.3484], ["H", 0.8333, 0.5, 0.3484], ["H", 0.0, 0.8333, 0.3484], ["H", 0.0, 0.3333, 0.3484], ["Si", 0.9988, 0.5041, 0.0007], ["Si", 0.1629, 0.8355, 0.0], ["Si", 0.9968, 0.9998, 0.9997], ["Si", 0.1639, 0.3361, 0.0005], ["Si", 0.3303, 0.673, 0.9986], ["Si", 0.3319, 0.1705, 0.9998], ["Si", 0.5004, 0.5052, 0.0021], ["Si", 0.6616, 0.8366, 0.9984], ["Si", 0.498, 0.0029, 0.9974], ["Si", 0.6672, 0.3388, 0.999], ["Si", 0.8304, 0.6693, 0.0011], ["Si", 0.8366, 0.1725, 0.9986], ["C", 0.165, 0.6705, 0.0141], ["C", 0.3321, 0.0034, 0.0126], ["C", 0.1654, 0.1694, 0.0137], ["C", 0.3314, 0.5044, 0.0136], ["C", 0.4974, 0.8376, 0.0131], ["C", 0.4984, 0.3354, 0.014], ["C", 0.6656, 0.6721, 0.0143], ["C", 0.8301, 0.0018, 0.013], ["C", 0.6653, 0.1689, 0.0122], ["C", 0.8323, 0.503, 0.0144], ["C", 0.998, 0.8343, 0.0147], ["C", 0.0005, 0.3382, 0.0144], ["Si", 0.1665, 0.6673, 0.056], ["Si", 0.3334, 0.0007, 0.0555], ["Si", 0.1665, 0.1671, 0.056], ["Si", 0.3327, 0.501, 0.0559], ["Si", 0.4998, 0.8346, 0.0554], ["Si", 0.4997, 0.3332, 0.0561], ["Si", 0.6668, 0.6683, 0.0563], ["Si", 0.8323, 0.0, 0.0554], ["Si", 0.6663, 0.1666, 0.055], ["Si", 0.8332, 0.5004, 0.0562], ["Si", 0.9998, 0.8333, 0.0563], ["Si", 0.9999, 0.3339, 0.0562], ["C", 0.1667, 0.5, 0.07], ["C", 0.3333, 0.8333, 0.07], ["C", 0.1667, 1.0, 0.07], ["C", 0.3333, 0.3333, 0.07], ["C", 0.5, 0.6667, 0.07], ["C", 0.5, 0.1667, 0.07], ["C", 0.6667, 0.5, 0.07], ["C", 0.8333, 0.8333, 0.07], ["C", 0.6667, 1.0, 0.07], ["C", 0.8333, 0.3333, 0.07], ["C", 0.0, 0.6667, 0.07], ["C", 0.0, 0.1667, 0.07], ["Si", 0.1667, 0.5, 0.1122], ["Si", 0.3333, 0.8333, 0.1122], ["Si", 0.1667, 1.0, 0.1122], ["Si", 0.3333, 0.3333, 0.1122], ["Si", 0.5, 0.6667, 0.1122], ["Si", 0.5, 0.1667, 0.1122], ["Si", 0.6667, 0.5, 0.1122], ["Si", 0.8333, 0.8333, 0.1122], ["Si", 0.6667, 1.0, 0.1122], ["Si", 0.8333, 0.3333, 0.1122], ["Si", 0.0, 0.6667, 0.1122], ["Si", 0.0, 0.1667, 0.1122], ["C", 0.1667, 0.6667, 0.1263], ["C", 0.3333, 0.0, 0.1263], ["C", 0.1667, 0.1667, 0.1263], ["C", 0.3333, 0.5, 0.1263], ["C", 0.5, 0.8333, 0.1263], ["C", 0.5, 0.3333, 0.1263], ["C", 0.6667, 0.6667, 0.1263], ["C", 0.8333, 0.0, 0.1263], ["C", 0.6667, 0.1667, 0.1263], ["C", 0.8333, 0.5, 0.1263], ["C", 0.0, 0.8333, 0.1263], ["C", 0.0, 0.3333, 0.1263], ["Si", 0.1667, 0.6667, 0.1684], ["Si", 0.3333, 0.0, 0.1684], ["Si", 0.1667, 0.1667, 0.1684], ["Si", 0.3333, 0.5, 0.1684], ["Si", 0.5, 0.8333, 0.1684], ["Si", 0.5, 0.3333, 0.1684], ["Si", 0.6667, 0.6667, 0.1684], ["Si", 0.8333, 0.0, 0.1684], ["Si", 0.6667, 0.1667, 0.1684], ["Si", 0.8333, 0.5, 0.1684], ["Si", 0.0, 0.8333, 0.1684], ["Si", 0.0, 0.3333, 0.1684], ["C", 1.0, 0.5, 0.1823], ["C", 0.1667, 0.8333, 0.1823], ["C", 0.0, 0.0, 0.1823], ["C", 0.1667, 0.3333, 0.1823], ["C", 0.3333, 0.6667, 0.1823], ["C", 0.3333, 0.1667, 0.1823], ["C", 0.5, 0.5, 0.1823], ["C", 0.6667, 0.8333, 0.1823], ["C", 0.5, 1.0, 0.1823], ["C", 0.6667, 0.3333, 0.1823], ["C", 0.8333, 0.6667, 0.1823], ["C", 0.8333, 0.1667, 0.1823], ["Si", 1.0, 0.5, 0.2245], ["Si", 0.1667, 0.8333, 0.2245], ["Si", 0.0, 0.0, 0.2245], ["Si", 0.1667, 0.3333, 0.2245], ["Si", 0.3333, 0.6667, 0.2245], ["Si", 0.3333, 0.1667, 0.2245], ["Si", 0.5, 0.5, 0.2245], ["Si", 0.6667, 0.8333, 0.2245], ["Si", 0.5, 1.0, 0.2245], ["Si", 0.6667, 0.3333, 0.2245], ["Si", 0.8333, 0.6667, 0.2245], ["Si", 0.8333, 0.1667, 0.2245], ["C", 0.1667, 0.6667, 0.2385], ["C", 0.3333, 0.0, 0.2385], ["C", 0.1667, 0.1667, 0.2385], ["C", 0.3333, 0.5, 0.2385], ["C", 0.5, 0.8333, 0.2385], ["C", 0.5, 0.3333, 0.2385], ["C", 0.6667, 0.6667, 0.2385], ["C", 0.8333, 0.0, 0.2385], ["C", 0.6667, 0.1667, 0.2385], ["C", 0.8333, 0.5, 0.2385], ["C", 0.0, 0.8333, 0.2385], ["C", 0.0, 0.3333, 0.2385], ["H", 0.1667, 0.6667, 0.2624], ["H", 0.3333, 0.0, 0.2624], ["H", 0.1667, 0.1667, 0.2624], ["H", 0.3333, 0.5, 0.2624], ["H", 0.5, 0.8333, 0.2624], ["H", 0.5, 0.3333, 0.2624], ["H", 0.6667, 0.6667, 0.2624], ["H", 0.8333, 0.0, 0.2624], ["H", 0.6667, 0.1667, 0.2624], ["H", 0.8333, 0.5, 0.2624], ["H", 0.0, 0.8333, 0.2624], ["H", 0.0, 0.3333, 0.2624], ["Ga", 0.9165, 0.8092, 0.8241], ["Zr", 0.9779, 0.0189, 0.7254], ["O", 0.637, 0.8203, 0.9619], ["Ga", 0.6767, 0.0084, 0.6721], ["O", 0.0242, 0.3703, 0.7019], ["O", 0.1232, 0.9802, 0.9134], ["O", 0.9895, 0.4865, 0.6452], ["O", 0.4038, 0.1409, 0.8895], ["Zr", 0.319, 0.8141, 0.6803], ["Zr", 0.3297, 0.6762, 0.7592], ["O", 0.351, 0.4842, 0.7063], ["O", 0.8973, 0.5356, 0.6996], ["O", 0.4959, 0.8361, 0.8449], ["O", 0.5146, 0.8967, 0.6991], ["O", 0.5568, 0.8137, 0.7527], ["O", 0.3244, 0.0158, 0.6952], ["Ga", 0.5026, 0.8776, 0.9302], ["O", 0.7643, 0.8301, 0.8103], ["O", 0.2208, 0.6951, 0.7175], ["O", 0.3107, 0.8364, 0.915], ["Ga", 0.4927, 0.001, 0.8642], ["O", 0.1437, 0.1558, 0.863], ["O", 0.8264, 0.8364, 0.9172], ["Zr", 0.3206, 0.0257, 0.9262], ["Zr", 0.6325, 0.6614, 0.9311], ["O", 0.2936, 0.8097, 0.7811], ["O", 0.9979, 0.3542, 0.8559], ["O", 0.8189, 0.0276, 0.8602], ["O", 0.3487, 0.2707, 0.8216], ["O", 0.845, 0.3492, 0.9169], ["Ga", 0.6886, 0.9346, 0.8297], ["O", 0.155, 0.1566, 0.6983], ["Ga", 0.3205, 0.5426, 0.8991], ["O", 0.338, 0.1595, 0.6477], ["Zr", 0.6823, 0.2059, 0.7968], ["Ga", 0.1645, 0.015, 0.6704], ["O", 0.6715, 0.3583, 0.9634], ["O", 0.9756, 0.854, 0.6968], ["O", 0.3821, 0.5943, 0.7959], ["O", 0.5114, 0.1102, 0.7543], ["O", 0.3551, 0.2934, 0.764], ["Ga", 0.6875, 0.7722, 0.7709], ["O", 0.6557, 0.1596, 0.8443], ["O", 0.9991, 0.5085, 0.9636], ["O", 0.9093, 0.5938, 0.7516], ["O", 0.1678, 0.3359, 0.9631], ["Zr", 0.6442, 0.036, 0.7356], ["O", 0.4825, 0.9984, 0.9603], ["Ga", 0.507, 0.1825, 0.6713], ["O", 0.8509, 0.8254, 0.7486], ["Zr", 0.8134, 0.2327, 0.88], ["O", 0.8006, 0.0195, 0.7077], ["O", 0.1641, 0.3326, 0.6484], ["O", 0.8365, 0.6643, 0.6456], ["O", 0.1552, 0.8343, 0.9628], ["Zr", 0.9566, 0.0086, 0.89], ["O", 0.9584, 0.185, 0.9065], ["O", 0.3009, 0.506, 0.858], ["Ga", 0.1831, 0.35, 0.6885], ["Zr", 0.1705, 0.1452, 0.7871], ["Ga", 0.7882, 0.538, 0.7834], ["O", 0.861, 0.19, 0.9634], ["O", 0.9133, 0.6418, 0.8136], ["Zr", 0.3718, 0.1559, 0.7322], ["O", 0.6675, 0.3252, 0.6478], ["O", 0.3298, 0.6878, 0.6487], ["O", 0.6894, 0.8526, 0.6499], ["O", 0.0008, 0.9874, 0.9644], ["O", 0.9875, 0.6691, 0.9197], ["O", 0.4953, 0.3116, 0.7006], ["O", 0.5051, 0.0088, 0.6482], ["O", 0.1709, 0.6696, 0.8332], ["O", 0.6262, 0.3627, 0.7963], ["O", 0.711, 0.5433, 0.911], ["Ga", 0.8568, 0.6754, 0.7202], ["O", 0.1042, 0.9442, 0.8104], ["Ga", 0.9956, 0.3266, 0.9372], ["O", 0.105, 0.2814, 0.8066], ["O", 0.8462, 0.474, 0.8641], ["Ga", 0.9772, 0.5088, 0.8345], ["Ga", 0.2153, 0.8476, 0.8136], ["O", 0.0149, 0.1543, 0.7602], ["Ga", 0.8696, 0.6313, 0.8845], ["O", 0.3952, 0.4292, 0.9113], ["Ga", 0.1457, 0.3203, 0.8465], ["Ga", 0.4784, 0.4125, 0.7936], ["Ga", 0.3135, 0.1489, 0.855], ["Ga", 0.3443, 0.6573, 0.8312], ["O", 0.3207, 0.6855, 0.9626], ["O", 0.8906, 0.3761, 0.8028], ["O", 0.8233, 0.6702, 0.9641], ["Ga", 0.5116, 0.494, 0.689], ["O", 0.4942, 0.7153, 0.91], ["O", 0.1801, 0.8521, 0.6491], ["O", 0.6712, 0.0143, 0.7949], ["O", 0.1695, 0.0306, 0.75], ["O", 0.6939, 0.6527, 0.699], ["Zr", 0.8574, 0.3595, 0.6761], ["Ga", 0.8165, 0.4841, 0.9384], ["Ga", 0.8174, 0.7928, 0.6682], ["O", 0.118, 0.489, 0.759], ["O", 0.3357, 0.1814, 0.9617], ["Ga", 0.9832, 0.8339, 0.9414], ["O", 0.8228, 0.1654, 0.6482], ["O", 0.8015, 0.2237, 0.7566], ["Ga", 0.1626, 0.6688, 0.9373], ["O", 0.4994, 0.5067, 0.9653], ["O", 0.1505, 0.5059, 0.9167], ["O", 0.5049, 0.5031, 0.6486], ["O", 0.3401, 0.9927, 0.8407], ["O", 0.6327, 0.5799, 0.777], ["Ga", 0.0345, 0.5335, 0.7265], ["O", 0.9987, 0.9847, 0.6476], ["Ga", 0.9918, 0.3104, 0.7759], ["O", 0.9206, 0.8055, 0.8648], ["O", 0.5941, 0.0281, 0.8998], ["O", 0.6648, 0.1717, 0.6951], ["Ga", 0.3355, 0.348, 0.9469]]}, "structure_after_r2scan": {"lattice_angstrom": [[9.228, 5.328, 0.0], [-9.228, 5.328, 0.0], [0.0, 0.0, 44.865]], "sites_fractional": [["Si", 0.9995, 0.4966, 0.6093], ["Si", 0.167, 0.8321, 0.6113], ["Si", 0.0009, 0.9962, 0.6107], ["Si", 0.1668, 0.3317, 0.6125], ["Si", 0.3324, 0.6657, 0.6119], ["Si", 0.3349, 0.1654, 0.6103], ["Si", 0.5006, 0.4988, 0.6127], ["Si", 0.67, 0.8328, 0.6113], ["Si", 0.5007, 0.9997, 0.6102], ["Si", 0.6674, 0.332, 0.6104], ["Si", 0.8344, 0.6634, 0.6097], ["Si", 0.8341, 0.1649, 0.6106], ["C", 0.1669, 0.666, 0.5972], ["C", 0.3341, 0.9983, 0.5967], ["C", 0.1675, 0.1651, 0.5976], ["C", 0.3337, 0.4995, 0.5982], ["C", 0.5021, 0.8325, 0.598], ["C", 0.5009, 0.3328, 0.5974], ["C", 0.6666, 0.6659, 0.5974], ["C", 0.8349, 0.9988, 0.5973], ["C", 0.6673, 0.1652, 0.5966], ["C", 0.8327, 0.497, 0.5961], ["C", 0.0017, 0.8315, 0.5964], ["C", 0.0007, 0.33, 0.5967], ["Si", 0.1667, 0.6667, 0.5549], ["Si", 0.3333, 0.9995, 0.5547], ["Si", 0.1667, 0.1664, 0.5551], ["Si", 0.3332, 0.4999, 0.5556], ["Si", 0.5005, 0.8329, 0.5551], ["Si", 0.5001, 0.3334, 0.555], ["Si", 0.6661, 0.6666, 0.5551], ["Si", 0.8337, 0.9998, 0.5549], ["Si", 0.6667, 0.1665, 0.5546], ["Si", 0.8328, 0.4992, 0.5544], ["Si", 0.0007, 0.833, 0.5546], ["Si", 0.0002, 0.3323, 0.5548], ["C", 0.1667, 0.5, 0.5408], ["C", 0.3333, 0.8333, 0.5408], ["C", 0.1667, 1.0, 0.5408], ["C", 0.3333, 0.3333, 0.5408], ["C", 0.5, 0.6667, 0.5408], ["C", 0.5, 0.1667, 0.5408], ["C", 0.6667, 0.5, 0.5408], ["C", 0.8333, 0.8333, 0.5408], ["C", 0.6667, 1.0, 0.5408], ["C", 0.8333, 0.3333, 0.5408], ["C", 0.0, 0.6667, 0.5408], ["C", 0.0, 0.1667, 0.5408], ["Si", 0.1667, 0.5, 0.4986], ["Si", 0.3333, 0.8333, 0.4986], ["Si", 0.1667, 1.0, 0.4986], ["Si", 0.3333, 0.3333, 0.4986], ["Si", 0.5, 0.6667, 0.4986], ["Si", 0.5, 0.1667, 0.4986], ["Si", 0.6667, 0.5, 0.4986], ["Si", 0.8333, 0.8333, 0.4986], ["Si", 0.6667, 1.0, 0.4986], ["Si", 0.8333, 0.3333, 0.4986], ["Si", 0.0, 0.6667, 0.4986], ["Si", 0.0, 0.1667, 0.4986], ["C", 0.1667, 0.6667, 0.4845], ["C", 0.3333, 0.0, 0.4845], ["C", 0.1667, 0.1667, 0.4845], ["C", 0.3333, 0.5, 0.4845], ["C", 0.5, 0.8333, 0.4845], ["C", 0.5, 0.3333, 0.4845], ["C", 0.6667, 0.6667, 0.4845], ["C", 0.8333, 0.0, 0.4845], ["C", 0.6667, 0.1667, 0.4845], ["C", 0.8333, 0.5, 0.4845], ["C", 0.0, 0.8333, 0.4845], ["C", 0.0, 0.3333, 0.4845], ["Si", 0.1667, 0.6667, 0.4424], ["Si", 0.3333, 0.0, 0.4424], ["Si", 0.1667, 0.1667, 0.4424], ["Si", 0.3333, 0.5, 0.4424], ["Si", 0.5, 0.8333, 0.4424], ["Si", 0.5, 0.3333, 0.4424], ["Si", 0.6667, 0.6667, 0.4424], ["Si", 0.8333, 0.0, 0.4424], ["Si", 0.6667, 0.1667, 0.4424], ["Si", 0.8333, 0.5, 0.4424], ["Si", 0.0, 0.8333, 0.4424], ["Si", 0.0, 0.3333, 0.4424], ["C", 1.0, 0.5, 0.4285], ["C", 0.1667, 0.8333, 0.4285], ["C", 0.0, 0.0, 0.4285], ["C", 0.1667, 0.3333, 0.4285], ["C", 0.3333, 0.6667, 0.4285], ["C", 0.3333, 0.1667, 0.4285], ["C", 0.5, 0.5, 0.4285], ["C", 0.6667, 0.8333, 0.4285], ["C", 0.5, 1.0, 0.4285], ["C", 0.6667, 0.3333, 0.4285], ["C", 0.8333, 0.6667, 0.4285], ["C", 0.8333, 0.1667, 0.4285], ["Si", 1.0, 0.5, 0.3863], ["Si", 0.1667, 0.8333, 0.3863], ["Si", 0.0, 0.0, 0.3863], ["Si", 0.1667, 0.3333, 0.3863], ["Si", 0.3333, 0.6667, 0.3863], ["Si", 0.3333, 0.1667, 0.3863], ["Si", 0.5, 0.5, 0.3863], ["Si", 0.6667, 0.8333, 0.3863], ["Si", 0.5, 1.0, 0.3863], ["Si", 0.6667, 0.3333, 0.3863], ["Si", 0.8333, 0.6667, 0.3863], ["Si", 0.8333, 0.1667, 0.3863], ["C", 0.1667, 0.6667, 0.3723], ["C", 0.3333, 0.0, 0.3723], ["C", 0.1667, 0.1667, 0.3723], ["C", 0.3333, 0.5, 0.3723], ["C", 0.5, 0.8333, 0.3723], ["C", 0.5, 0.3333, 0.3723], ["C", 0.6667, 0.6667, 0.3723], ["C", 0.8333, 0.0, 0.3723], ["C", 0.6667, 0.1667, 0.3723], ["C", 0.8333, 0.5, 0.3723], ["C", 0.0, 0.8333, 0.3723], ["C", 0.0, 0.3333, 0.3723], ["H", 0.1667, 0.6667, 0.3484], ["H", 0.3333, 0.0, 0.3484], ["H", 0.1667, 0.1667, 0.3484], ["H", 0.3333, 0.5, 0.3484], ["H", 0.5, 0.8333, 0.3484], ["H", 0.5, 0.3333, 0.3484], ["H", 0.6667, 0.6667, 0.3484], ["H", 0.8333, 0.0, 0.3484], ["H", 0.6667, 0.1667, 0.3484], ["H", 0.8333, 0.5, 0.3484], ["H", 0.0, 0.8333, 0.3484], ["H", 0.0, 0.3333, 0.3484], ["Si", 0.9992, 0.5017, 0.001], ["Si", 0.1639, 0.8332, 0.0005], ["Si", 0.9977, 0.9979, 0.9997], ["Si", 0.164, 0.3332, 0.001], ["Si", 0.3311, 0.6705, 0.9991], ["Si", 0.3321, 0.1668, 0.0003], ["Si", 0.4992, 0.5013, 0.0012], ["Si", 0.6619, 0.8353, 0.9987], ["Si", 0.4982, 0.0008, 0.998], ["Si", 0.6676, 0.3365, 0.9991], ["Si", 0.831, 0.6675, 0.0015], ["Si", 0.8367, 0.1702, 0.9988], ["C", 0.1655, 0.6681, 0.0142], ["C", 0.3323, 0.0008, 0.0131], ["C", 0.1655, 0.1668, 0.0138], ["C", 0.332, 0.5022, 0.0134], ["C", 0.4979, 0.8357, 0.0133], ["C", 0.4988, 0.3334, 0.0138], ["C", 0.6645, 0.669, 0.0138], ["C", 0.8309, 0.9999, 0.013], ["C", 0.6658, 0.1671, 0.0123], ["C", 0.8327, 0.5014, 0.0144], ["C", 0.9986, 0.8327, 0.0147], ["C", 0.0005, 0.3361, 0.0145], ["Si", 0.1664, 0.6668, 0.0562], ["Si", 0.3334, 0.0002, 0.0558], ["Si", 0.1664, 0.1665, 0.056], ["Si", 0.3329, 0.5006, 0.0559], ["Si", 0.4999, 0.8341, 0.0556], ["Si", 0.4997, 0.333, 0.0561], ["Si", 0.6663, 0.6675, 0.0562], ["Si", 0.8324, 0.9996, 0.0554], ["Si", 0.6663, 0.1662, 0.0552], ["Si", 0.8333, 0.5, 0.0563], ["Si", 0.9997, 0.8329, 0.0564], ["Si", 0.0001, 0.3337, 0.0563], ["C", 0.1667, 0.5, 0.07], ["C", 0.3333, 0.8333, 0.07], ["C", 0.1667, 1.0, 0.07], ["C", 0.3333, 0.3333, 0.07], ["C", 0.5, 0.6667, 0.07], ["C", 0.5, 0.1667, 0.07], ["C", 0.6667, 0.5, 0.07], ["C", 0.8333, 0.8333, 0.07], ["C", 0.6667, 1.0, 0.07], ["C", 0.8333, 0.3333, 0.07], ["C", 0.0, 0.6667, 0.07], ["C", 0.0, 0.1667, 0.07], ["Si", 0.1667, 0.5, 0.1122], ["Si", 0.3333, 0.8333, 0.1122], ["Si", 0.1667, 1.0, 0.1122], ["Si", 0.3333, 0.3333, 0.1122], ["Si", 0.5, 0.6667, 0.1122], ["Si", 0.5, 0.1667, 0.1122], ["Si", 0.6667, 0.5, 0.1122], ["Si", 0.8333, 0.8333, 0.1122], ["Si", 0.6667, 1.0, 0.1122], ["Si", 0.8333, 0.3333, 0.1122], ["Si", 0.0, 0.6667, 0.1122], ["Si", 0.0, 0.1667, 0.1122], ["C", 0.1667, 0.6667, 0.1263], ["C", 0.3333, 0.0, 0.1263], ["C", 0.1667, 0.1667, 0.1263], ["C", 0.3333, 0.5, 0.1263], ["C", 0.5, 0.8333, 0.1263], ["C", 0.5, 0.3333, 0.1263], ["C", 0.6667, 0.6667, 0.1263], ["C", 0.8333, 0.0, 0.1263], ["C", 0.6667, 0.1667, 0.1263], ["C", 0.8333, 0.5, 0.1263], ["C", 0.0, 0.8333, 0.1263], ["C", 0.0, 0.3333, 0.1263], ["Si", 0.1667, 0.6667, 0.1684], ["Si", 0.3333, 0.0, 0.1684], ["Si", 0.1667, 0.1667, 0.1684], ["Si", 0.3333, 0.5, 0.1684], ["Si", 0.5, 0.8333, 0.1684], ["Si", 0.5, 0.3333, 0.1684], ["Si", 0.6667, 0.6667, 0.1684], ["Si", 0.8333, 0.0, 0.1684], ["Si", 0.6667, 0.1667, 0.1684], ["Si", 0.8333, 0.5, 0.1684], ["Si", 0.0, 0.8333, 0.1684], ["Si", 0.0, 0.3333, 0.1684], ["C", 1.0, 0.5, 0.1823], ["C", 0.1667, 0.8333, 0.1823], ["C", 0.0, 0.0, 0.1823], ["C", 0.1667, 0.3333, 0.1823], ["C", 0.3333, 0.6667, 0.1823], ["C", 0.3333, 0.1667, 0.1823], ["C", 0.5, 0.5, 0.1823], ["C", 0.6667, 0.8333, 0.1823], ["C", 0.5, 1.0, 0.1823], ["C", 0.6667, 0.3333, 0.1823], ["C", 0.8333, 0.6667, 0.1823], ["C", 0.8333, 0.1667, 0.1823], ["Si", 1.0, 0.5, 0.2245], ["Si", 0.1667, 0.8333, 0.2245], ["Si", 0.0, 0.0, 0.2245], ["Si", 0.1667, 0.3333, 0.2245], ["Si", 0.3333, 0.6667, 0.2245], ["Si", 0.3333, 0.1667, 0.2245], ["Si", 0.5, 0.5, 0.2245], ["Si", 0.6667, 0.8333, 0.2245], ["Si", 0.5, 1.0, 0.2245], ["Si", 0.6667, 0.3333, 0.2245], ["Si", 0.8333, 0.6667, 0.2245], ["Si", 0.8333, 0.1667, 0.2245], ["C", 0.1667, 0.6667, 0.2385], ["C", 0.3333, 0.0, 0.2385], ["C", 0.1667, 0.1667, 0.2385], ["C", 0.3333, 0.5, 0.2385], ["C", 0.5, 0.8333, 0.2385], ["C", 0.5, 0.3333, 0.2385], ["C", 0.6667, 0.6667, 0.2385], ["C", 0.8333, 0.0, 0.2385], ["C", 0.6667, 0.1667, 0.2385], ["C", 0.8333, 0.5, 0.2385], ["C", 0.0, 0.8333, 0.2385], ["C", 0.0, 0.3333, 0.2385], ["H", 0.1667, 0.6667, 0.2624], ["H", 0.3333, 0.0, 0.2624], ["H", 0.1667, 0.1667, 0.2624], ["H", 0.3333, 0.5, 0.2624], ["H", 0.5, 0.8333, 0.2624], ["H", 0.5, 0.3333, 0.2624], ["H", 0.6667, 0.6667, 0.2624], ["H", 0.8333, 0.0, 0.2624], ["H", 0.6667, 0.1667, 0.2624], ["H", 0.8333, 0.5, 0.2624], ["H", 0.0, 0.8333, 0.2624], ["H", 0.0, 0.3333, 0.2624], ["Ga", 0.9148, 0.794, 0.8246], ["Zr", 0.976, 0.0048, 0.7255], ["O", 0.6386, 0.8206, 0.9618], ["Ga", 0.675, 0.0014, 0.6714], ["O", 0.0221, 0.3598, 0.7015], ["O", 0.1322, 0.9719, 0.9138], ["O", 0.9888, 0.4822, 0.6451], ["O", 0.414, 0.1192, 0.8889], ["Zr", 0.317, 0.8049, 0.6797], ["Zr", 0.3277, 0.6712, 0.7596], ["O", 0.3472, 0.4672, 0.7058], ["O", 0.8957, 0.5251, 0.6994], ["O", 0.4956, 0.8229, 0.8478], ["O", 0.5135, 0.8858, 0.6985], ["O", 0.5565, 0.8028, 0.7523], ["O", 0.3215, 0.0053, 0.6942], ["Ga", 0.5012, 0.8574, 0.9328], ["O", 0.7595, 0.8115, 0.8116], ["O", 0.2189, 0.6854, 0.717], ["O", 0.3142, 0.8254, 0.9157], ["Ga", 0.4914, 0.9896, 0.8668], ["O", 0.1488, 0.1421, 0.8624], ["O", 0.8353, 0.8315, 0.9176], ["Zr", 0.3287, 0.0161, 0.9278], ["Zr", 0.6492, 0.6618, 0.9328], ["O", 0.2863, 0.8032, 0.7805], ["O", 0.9987, 0.3367, 0.8569], ["O", 0.8239, 0.0137, 0.8609], ["O", 0.3576, 0.2524, 0.8216], ["O", 0.8482, 0.3381, 0.917], ["Ga", 0.686, 0.9161, 0.832], ["O", 0.1497, 0.1426, 0.6978], ["Ga", 0.3187, 0.5195, 0.8997], ["O", 0.3375, 0.1555, 0.6474], ["Zr", 0.6937, 0.1905, 0.7989], ["Ga", 0.1644, 0.0085, 0.6692], ["O", 0.6734, 0.3544, 0.9634], ["O", 0.97, 0.8413, 0.6969], ["O", 0.3795, 0.5978, 0.7962], ["O", 0.5099, 0.0924, 0.7524], ["O", 0.3596, 0.2755, 0.7642], ["Ga", 0.6816, 0.7568, 0.7718], ["O", 0.659, 0.1453, 0.8465], ["O", 0.0003, 0.5051, 0.9638], ["O", 0.9092, 0.5835, 0.7512], ["O", 0.1669, 0.33, 0.9636], ["Zr", 0.6439, 0.0238, 0.7349], ["O", 0.4813, 0.9919, 0.9609], ["Ga", 0.5067, 0.1748, 0.6704], ["O", 0.8449, 0.8119, 0.749], ["Zr", 0.815, 0.2127, 0.8816], ["O", 0.8022, 0.0104, 0.7075], ["O", 0.1603, 0.3247, 0.6481], ["O", 0.8353, 0.6594, 0.6454], ["O", 0.1584, 0.8305, 0.9631], ["Zr", 0.9668, 1.0, 0.89], ["O", 0.9632, 0.1721, 0.9074], ["O", 0.3032, 0.4941, 0.8582], ["Ga", 0.1787, 0.336, 0.6881], ["Zr", 0.1738, 0.1303, 0.7871], ["Ga", 0.7919, 0.5288, 0.7831], ["O", 0.8603, 0.1854, 0.9636], ["O", 0.9147, 0.6286, 0.8136], ["Zr", 0.3716, 0.1399, 0.7314], ["O", 0.6673, 0.3202, 0.6476], ["O", 0.3292, 0.6823, 0.6482], ["O", 0.6878, 0.847, 0.6496], ["O", 0.0032, 0.9845, 0.9643], ["O", 0.9902, 0.6609, 0.9201], ["O", 0.494, 0.2997, 0.7003], ["O", 0.504, 0.0037, 0.6479], ["O", 0.1707, 0.6577, 0.8341], ["O", 0.6383, 0.3468, 0.7948], ["O", 0.7127, 0.5344, 0.9114], ["Ga", 0.8539, 0.6629, 0.7197], ["O", 0.1018, 0.9308, 0.8107], ["Ga", 0.9997, 0.3158, 0.9377], ["O", 0.1163, 0.2732, 0.8066], ["O", 0.8489, 0.4652, 0.8644], ["Ga", 0.9802, 0.4936, 0.8357], ["Ga", 0.2122, 0.8337, 0.8143], ["O", 0.0208, 0.1429, 0.7606], ["Ga", 0.8736, 0.6213, 0.8851], ["O", 0.3513, 0.3711, 0.9085], ["Ga", 0.1497, 0.3083, 0.8468], ["Ga", 0.487, 0.3856, 0.7936], ["Ga", 0.3181, 0.1335, 0.8555], ["Ga", 0.3448, 0.6485, 0.8327], ["O", 0.3247, 0.6836, 0.9627], ["O", 0.9002, 0.3603, 0.8041], ["O", 0.8259, 0.6701, 0.9644], ["Ga", 0.5086, 0.481, 0.6885], ["O", 0.4917, 0.687, 0.9122], ["O", 0.1788, 0.8462, 0.6486], ["O", 0.6639, 0.9925, 0.7973], ["O", 0.1693, 0.0168, 0.7497], ["O", 0.6903, 0.6396, 0.6988], ["Zr", 0.8568, 0.3511, 0.6751], ["Ga", 0.8209, 0.4727, 0.9386], ["Ga", 0.8126, 0.784, 0.6683], ["O", 0.1187, 0.4782, 0.7584], ["O", 0.3361, 0.1719, 0.9623], ["Ga", 0.9922, 0.8313, 0.9424], ["O", 0.822, 0.1597, 0.6478], ["O", 0.8035, 0.2023, 0.7585], ["Ga", 0.164, 0.6588, 0.9375], ["O", 0.4955, 0.4979, 0.9639], ["O", 0.1522, 0.4959, 0.9173], ["O", 0.504, 0.4975, 0.6483], ["O", 0.3406, 0.9767, 0.8408], ["O", 0.6299, 0.5637, 0.7786], ["Ga", 0.0351, 0.5226, 0.7259], ["O", 0.9976, 0.9789, 0.6474], ["Ga", 0.9998, 0.2995, 0.7759], ["O", 0.9239, 0.7945, 0.8652], ["O", 0.5983, 0.0074, 0.9016], ["O", 0.6651, 0.1621, 0.6947], ["Ga", 0.3304, 0.3334, 0.9469]]}, "definitions": "The barrier for holes is the channel's valence edge less the insulator's, and that for electrons is the insulator's conduction edge less the channel's. By our own rule, the glass's valence edge passes over one filled level for every 20 anions, which in oxides usually puts it 0.2 to 0.7 eV under the highest, and with nitrogen can put it further. Its conduction edge passes over up to as many empty levels that are spread over fewer than ten atoms.", "run_times": ["r²SCAN and HSE06 on the channel's crystal (8 atoms): 8 s on 16 vCPUs (Intel Xeon).", "melt, quench and vibrations of the glass with PET-MAD, 6 runs (114 atoms): 2,698 to 2,878 s each on 4 vCPUs (AMD EPYC).", "r²SCAN relaxation of the glass in the DFT code, 6 runs (114 atoms): 90 to 799 s each on 16 vCPUs (AMD EPYC, Intel Xeon).", "levels of the glass in the DFT code, once with HSE06 and twice with dielectric-dependent PBE0, 6 runs (114 atoms): 331 to 737 s each on 16 vCPUs (AMD EPYC, Intel Xeon).", "melt and quench of the insulator on the channel with PET-MAD, 10 runs (286 atoms): 660 to 1,537 s each on 16 vCPUs (AMD EPYC, Intel Xeon).", "r²SCAN relaxation of the stack in the DFT code, 10 runs (382 atoms): 188 to 759 s each on 16 vCPUs (AMD EPYC, Intel Xeon)."]}